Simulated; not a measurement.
{"formula": "NdAg2Si2", "space_group": "I4/mmm", "property": "electric field gradients and quadrupole couplings", "method": {"name": "r²SCAN", "program": "our DFT code", "known_error": "In our tests on 74 crystals, 83 quadrupole couplings of various elements lay typically 10% from the measured ones, and within 25% four times in five, though small ones can be far off."}, "notes": ["The gradients are for atoms at rest. Vzz is the tensor's principal value of largest size.", "In our tests on five metals of lanthanides with 4f in the core, each relaxed in both codes, our DFT code's and VASP's gradients at atoms other than the lanthanide and Pt differed by up to a quarter, and small ones and their asymmetries by more.", "The remaining notes are on the crystal's structure and ground state.", "Nd is calculated as trivalent, with its 4f electrons held in the core, so their moment and levels are left out. Its PAW file is pslibrary's, regenerated with an added f projector that was set by agreement with VASP."], "caution": "Some of these results are doubtful; see the notes after them.", "structure": {"cell": {"a": 4.233, "c": 10.663}, "sites": [["Nd", "2a", 0, 0, 0], ["Ag", "4d", 0, 0.5, 0.25], ["Si", "4e", 0, 0, 0.391]], "relaxed_in": "r²SCAN", "starting_structure": "a measured one from the Crystallography Open Database"}, "values": {"sites": {"Nd": {"Vzz_1e21_V_per_m2": null}, "Ag": {"Vzz_1e21_V_per_m2": -3.78, "asymmetry": 0.0, "Vzz_axis": "along c"}, "Si": {"Vzz_1e21_V_per_m2": 0.84, "asymmetry": 0.0}}}, "ground_state": {"method": "r²SCAN", "program": "our DFT code", "energy_above_hull_meV_per_atom": 0, "magnetic_order_without_4f_moments": "none"}, "notes_on_the_results": {"notes": ["In 10²¹ V/m², Vzz comes out as +3.56 (asymmetry 0.00) at Nd. That isn't given as a value, since the 4f electrons are frozen as a round shell, which leaves out their own gradient.", "By Löwdin's projections, Ag's d orbitals hold 9.73 electrons, and dxy + dx²−y² − (dxz + dyz)/2 − dz² is +0.03, with z along the axis of Vzz. These counts move charge from anions to cations, so they compare only between sites with like neighbours, and to about 0.03 electron. A positive imbalance makes Vzz more positive, but uneven p orbitals, which aren't counted, often outweigh it.", "At Si, a coarser mesh of k-points may change the gradient by up to a quarter, or by 0.04 × 10²¹ V/m² where it is small."]}, "run_times": {"this_property": ["Our DFT code, r²SCAN single point with electric field gradients, 2 runs (5 atoms): 12 s (1,944 k-points) and 22 s (4,000 k-points) on 4 vCPUs (AMD EPYC).", "Our DFT code, r²SCAN single point (5 atoms, 864 k-points): 10 s on 4 vCPUs (AMD EPYC).", "Together these used 2.9 vCPU-minutes."]}}